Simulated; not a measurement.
{"material": "Hf0.5Zr0.5O2 with Nb on 12.5% of the cation sites and compensating vacancies on 3.12% of the cation sites, stress-free", "series": ["Fluorite oxides with 4 Nb on cation sites and 1 cation vacancy, in a cell of 32 formula units, stress-free: the host changes", "Hf0.5Zr0.5O2 with 4 X on cation sites and 1 cation vacancy, in a cell of 32 formula units, stress-free: the element X changes"], "method": "Plane-wave PAW DFT in our DFT code, with static nuclei, in a neutral periodic cell of 32 formula units, Zr14Hf13Nb4O64. Structures were searched with the learned potential PET-MAD, which also proposed the steps, and relaxed on r²SCAN+rVV10's forces at the k-point (¼, ¼, ¼). Values in r²SCAN, PBEsol and LDA are each relaxed again in that functional, on its own lattice, and HSE06's are single points on the r²SCAN+rVV10 structures. Energies, gaps and charges are taken on four k-points that include Γ, after a search for lower electronic states, which also tries spin in the main method, and in the others if the gap is narrow. A gap is between the last filled and the first empty level there, a defect's included. The smooth cutoff is centred at 570 eV, or 510 eV in HSE06. The cell's edges are free and its angles held. The polar phase's long axis is a, its polar and spacer layers alternate along b, and its polar axis is c. Space groups are those of the pure oxides. The starting state was tested for a plateau by relaxing its atoms further, towards 0.001 eV/Å, and then its cell if they moved, and any fall of over 0.5 meV per formula unit was kept. The reversed states and any minimum on a route weren't tested so. The cations are in one fixed quasi-random arrangement. Coordinations are Hoppe's effective ones, with their weighted bond lengths. The dopants' and vacancies' sites aren't searched again in the reversed state, so it can differ in energy. Uniform reversal is a climbing elastic band on which the rows of anions along c are held in step, as is the ions' net shift along a and b. The atoms are otherwise free. A barrier is its top over the starting state. That top wasn't tested for a second unstable direction, so a lower way may lie beside it. The polarisation is half the charge that a reversal moves along c, by Berry phases. Those phases, and the images' and the reversed state's energies, are at (¼, ¼, ¼). The steepest slope is the field along c at which the band's own path would run downhill throughout. Nothing is relaxed in a field, so it only estimates the intrinsic coercive field. Real films switch by nuclei and moving walls, at lower fields. The free path holds no atoms, and its barrier depends on the cell's size. It was searched with PET-MAD, on which its way between the saddles rests. The other methods have only the saddle that is highest in the main one.", "known_errors": ["The checks against measurements give mean differences, for r²SCAN+rVV10 unless another method is named. Our marks were set beforehand. A value's is in brackets, and changes between compositions or stresses have to be within 50% of their size, with 80% going the right way.", "The polarisation by the tetragonal route, against spontaneous ones inferred from Y-doped HfO2 films: 12% off on 3 values (mark 20%). This met our marks.", "That polarisation, against √3 times the remanent one of (111) HfO2 films with Ce, Y or Zr: 2.1 times as large on 5 values (mark 20%); the changes are 46% off; 2 of 2 go the right way. This missed our marks. A remanent value counts only the part of a film that is polar and switches.", "The steepest slope of a uniform reversal's energy against its polarisation, on the route where it's least, against the coercive fields along c of (111) HfO2 films with Ce, Y or Zr: 7.7 times as large on 5 values (mark 50%). This missed our marks. Films switch by nuclei and moving walls.", "Barriers have no measured values. Other dopants weren't checked, nor the effects of vacancies or strain.", "VASP's r²SCAN+rVV10 differs by 4% on 22 barriers (of 74 meV per formula unit on average).", "In undoped crystals, on 24 barriers (of 106 meV per formula unit on average), the differences from the RPA are 5% for r²SCAN+rVV10, 7% for r²SCAN, 5% for PBEsol, 9% for LDA and 12% for HSE06.", "The free path is searched twice, the second time harder, and the lower sound one is kept. ", "Our DFT code warns that the Berry phases' mesh is coarse, but 2×2×4 k-points changed 15 polarisations by 0.3% at most.", "Another quasi-random arrangement of the dopants changed 48 uniform barriers by 11% on average, and 37 meV per formula unit at most."], "doubts": ["Some of these results are doubtful; see the notes after them."], "starting_state": {"r²SCAN+rVV10": {"a_b_c_A": [5.247, 5.012, 5.054], "volume_per_cation_site_A3": 33.23, "by_element": {"Nb": {"coordination": 5.9, "bond_A": 2.02, "bader_charge_e": 2.86}, "Hf": {"coordination": 6.7, "bond_A": 2.127, "bader_charge_e": 2.73}, "Zr": {"coordination": 6.6, "bond_A": 2.139, "bader_charge_e": 2.69}, "O": {"coordination": 3.2, "bond_A": 2.114, "bader_charge_e": -1.32}}, "mean_anion_shifts_from_fluorite_A": {"tetragonal_along_a": 0.364, "polar_along_c": 0.297, "antipolar_along_c": 0.298}}, "gap_eV": {"r²SCAN+rVV10": 3.33, "HSE06": 4.42}}, "uniform_reversal": {"by the tetragonal structure": {"motion": "The threefold oxygens go back through their fluorite sites, and the same layers end polar.", "barrier_meV_per_formula_unit": {"r²SCAN+rVV10": 57.0, "r²SCAN": 50.7, "PBEsol": 55.5, "LDA": 58.8, "HSE06": 48.6}, "polarisation_uC_per_cm2": {"r²SCAN+rVV10": 55.2, "r²SCAN": 52.0, "PBEsol": 55.9, "LDA": 58.7}, "steepest_slope_as_a_field_there_and_back_MV_per_cm": {"r²SCAN+rVV10": [12.0, 9.7], "r²SCAN": [9.6, 7.5], "PBEsol": [11.8, 9.5], "LDA": [14.1, 11.4]}, "reversed_state's_energy_meV_per_formula_unit": {"r²SCAN+rVV10": 5.4, "r²SCAN": 5.3, "PBEsol": 5.3, "LDA": 5.6}, "r²SCAN+rVV10": {"tetragonal_minimum": "none, so the band may pass by other structures", "anions'_mean_travel_against_the_cations_A": 0.583, "effective_charge_of_an_anion_over_that_travel_e": -1.96, "images": {"charge_switched_uC_per_cm2": [0.0, 7.8, 23.9, 33.1, 42.0, 55.8, 65.9, 76.5, 86.9, 96.2, 103.4, 110.4], "energy_meV_per_formula_unit": [0.0, 6.7, 23.7, 43.3, 55.0, 57.2, 53.5, 54.8, 51.4, 41.3, 24.4, 11.0, 5.4], "largest_force_left_eV_per_A": 0.04}}, "top": {"r²SCAN+rVV10": {"a_b_c_A": [5.264, 5.052, 5.055], "volume_per_cation_site_A3": 33.61, "by_element": {"Nb": {"coordination": 5.2, "bond_A": 1.98, "bader_charge_e": 2.87}, "Hf": {"coordination": 6.1, "bond_A": 2.11, "bader_charge_e": 2.73}, "Zr": {"coordination": 6.2, "bond_A": 2.127, "bader_charge_e": 2.69}, "O": {"coordination": 2.9, "bond_A": 2.097, "bader_charge_e": -1.32}}, "mean_anion_shifts_from_fluorite_A": {"tetragonal_along_a": 0.327, "polar_along_c": 0.072, "antipolar_along_c": 0.104}}, "gap_eV": {"r²SCAN+rVV10": 3.51, "HSE06": 4.61}}}, "with the layers changing roles": {"motion": "The spacer layers turn polar as the polar ones turn into spacers. Halfway is the Pbcn structure, or the tetragonal one where the antipolar shift vanishes.", "barrier_meV_per_formula_unit": {"r²SCAN+rVV10": 57.1, "r²SCAN": 49.0, "PBEsol": 55.4, "LDA": 59.4, "HSE06": 45.3}, "polarisation_uC_per_cm2": {"r²SCAN+rVV10": 56.4, "r²SCAN": 53.1, "PBEsol": 57.1, "LDA": 59.9}, "steepest_slope_as_a_field_there_and_back_MV_per_cm": {"r²SCAN+rVV10": [11.1, 9.3], "r²SCAN": [8.7, 7.6], "LDA": [14.8, 11.5]}, "reversed_state's_energy_meV_per_formula_unit": {"r²SCAN+rVV10": 10.2, "r²SCAN": 11.8, "PBEsol": 10.1, "LDA": 7.8}, "no_field": "In PBEsol the band takes another way, or is too irregular for one.", "antipolar_shift_near_halfway_A": {"r²SCAN+rVV10": 0.11, "r²SCAN": 0.12, "PBEsol": 0.08, "LDA": 0.04}, "r²SCAN+rVV10": {"anions'_mean_travel_against_the_cations_A": 0.596, "effective_charge_of_an_anion_over_that_travel_e": -1.96, "images": {"charge_switched_uC_per_cm2": [0.0, 4.0, 8.8, 24.4, 35.9, 50.9, 51.1, 51.5, 56.3, 75.3, 84.6, 92.7, 99.7, 106.3, 112.8], "energy_meV_per_formula_unit": [0.0, 2.0, 8.7, 23.0, 42.0, 54.1, 57.3, 57.3, 57.1, 56.4, 53.5, 49.6, 40.0, 27.1, 15.2, 10.2], "largest_force_left_eV_per_A": 0.04}}, "top": {"r²SCAN+rVV10": {"a_b_c_A": [5.286, 5.046, 5.063], "volume_per_cation_site_A3": 33.76, "by_element": {"Nb": {"coordination": 5.4, "bond_A": 1.989, "bader_charge_e": 2.87}, "Hf": {"coordination": 6.2, "bond_A": 2.108, "bader_charge_e": 2.73}, "Zr": {"coordination": 6.1, "bond_A": 2.125, "bader_charge_e": 2.69}, "O": {"coordination": 2.9, "bond_A": 2.096, "bader_charge_e": -1.32}}, "mean_anion_shifts_from_fluorite_A": {"tetragonal_along_a": 0.339, "polar_along_c": 0.026, "antipolar_along_c": 0.142}}, "gap_eV": {"r²SCAN+rVV10": 3.46, "HSE06": 4.55}}}, "across the cation planes": {"motion": "The threefold oxygens go on through a plane of cations, by the Pbcm structure. That moves charge the opposite way to the other two routes.", "barrier_meV_per_formula_unit": {"r²SCAN+rVV10": 146.8, "r²SCAN": 158.6, "PBEsol": 148.6, "LDA": 145.4, "HSE06": 174.8}, "polarisation_uC_per_cm2": {"r²SCAN+rVV10": 67.1, "r²SCAN": 69.4, "PBEsol": 66.7, "LDA": 65.9}, "steepest_slope_as_a_field_there_and_back_MV_per_cm": {"r²SCAN+rVV10": [16.7, 18.4], "r²SCAN": [16.8, 19.8], "PBEsol": [17.5, 19.3], "LDA": [18.6, 19.2]}, "reversed_state's_energy_meV_per_formula_unit": {"r²SCAN+rVV10": 1.9, "r²SCAN": 1.5, "PBEsol": 1.7, "LDA": 2.3}, "r²SCAN+rVV10": {"anions'_mean_travel_against_the_cations_A": 0.684, "effective_charge_of_an_anion_over_that_travel_e": -2.04, "images": {"charge_switched_uC_per_cm2": [0.0, 8.7, 20.4, 34.4, 50.0, 66.8, 87.5, 105.1, 117.9, 127.0, 134.2], "energy_meV_per_formula_unit": [0.0, 9.3, 41.7, 89.8, 131.2, 146.9, 125.5, 81.6, 33.5, 9.1, 1.9], "largest_force_left_eV_per_A": 0.06}}, "top": {"r²SCAN+rVV10": {"a_b_c_A": [5.268, 4.948, 4.987], "volume_per_cation_site_A3": 32.5, "by_element": {"Nb": {"coordination": 5.4, "bond_A": 2.007, "bader_charge_e": 2.84}, "Hf": {"coordination": 6.2, "bond_A": 2.112, "bader_charge_e": 2.72}, "Zr": {"coordination": 6.2, "bond_A": 2.124, "bader_charge_e": 2.68}, "O": {"coordination": 3.0, "bond_A": 2.091, "bader_charge_e": -1.31}}, "mean_anion_shifts_from_fluorite_A": {"tetragonal_along_a": 0.369, "polar_along_c": 0.635, "antipolar_along_c": 0.641}}, "gap_eV": {"r²SCAN+rVV10": 3.45, "HSE06": 4.54}}}}, "easiest_uniform_route": {"r²SCAN+rVV10": "by the tetragonal structure or with the layers changing roles (within 2 meV)", "r²SCAN": "with the layers changing roles or by the tetragonal structure (within 2 meV)", "PBEsol": "with the layers changing roles or by the tetragonal structure (within 2 meV)", "LDA": "by the tetragonal structure or with the layers changing roles (within 2 meV)", "HSE06": "with the layers changing roles"}, "lowest_free_path_found": {"search": "PET-MAD relaxed 14 paths, towards 3 reversed states. The one that was kept, by its r²SCAN+rVV10 top, began as the route with the layers changing roles, taken as a moving front. It has 1 high summit in PET-MAD, of which r²SCAN+rVV10 refined 1.", "barrier_meV_per_formula_unit": {"r²SCAN+rVV10": 42.3, "r²SCAN": 38.0, "PBEsol": 40.8, "LDA": 41.0, "HSE06": 35.1}, "r²SCAN+rVV10": {"barrier_eV_per_cell": 1.35, "barrier_over_the_lowest_uniform_one": 0.74, "rows_of_oxygen_at_the_top": {"under a fifth of the way": 7, "on their way": 7, "over four fifths of the way": 2}}, "top": {"r²SCAN+rVV10": {"a_b_c_A": [5.244, 5.049, 5.062], "volume_per_cation_site_A3": 33.51, "by_element": {"Nb": {"coordination": 5.5, "bond_A": 1.987, "bader_charge_e": 2.87}, "Hf": {"coordination": 6.4, "bond_A": 2.12, "bader_charge_e": 2.73}, "Zr": {"coordination": 6.2, "bond_A": 2.129, "bader_charge_e": 2.69}, "O": {"coordination": 3.0, "bond_A": 2.102, "bader_charge_e": -1.32}}, "mean_anion_shifts_from_fluorite_A": {"tetragonal_along_a": 0.321, "polar_along_c": 0.104, "antipolar_along_c": 0.111}}, "gap_eV": {"r²SCAN+rVV10": 3.53, "HSE06": 4.63}}}, "changes": {"from": "Hf0.5Zr0.5O2, stress-free", "the barrier to uniform reversal by the tetragonal structure, in meV per formula unit": {"r²SCAN+rVV10": -5.2, "r²SCAN": -10.4, "PBEsol": -3.7, "LDA": 1.9, "HSE06": -10.8, "methods_agree_on_the_sign": "too close to tell"}, "the barrier to uniform reversal with the layers changing roles, in meV per formula unit": "Not compared, as the two cases' bands pass by different structures halfway.", "the barrier to uniform reversal across the cation planes, in meV per formula unit": {"r²SCAN+rVV10": -1.4, "r²SCAN": -3.2, "PBEsol": -3.8, "LDA": -2.9, "HSE06": -6.7, "methods_agree_on_the_sign": "too close to tell"}, "the barrier on the lowest free path found, in meV per formula unit": {"methods_agree_on_the_sign": "yes", "note": "The two paths lead to different reversed states, by different routes, which the methods can rank differently."}, "the polarisation that reverses by the tetragonal structure, in μC/cm²": {"r²SCAN+rVV10": 1.4, "r²SCAN": 0.0, "PBEsol": 1.4, "LDA": 2.0, "methods_agree_on_the_sign": "too close to tell"}, "the polarisation that reverses across the cation planes, in μC/cm²": {"r²SCAN+rVV10": -0.2, "r²SCAN": 0.9, "PBEsol": -0.3, "LDA": -0.8, "methods_agree_on_the_sign": "no"}}, "r²SCAN+rVV10_structure_at_the_top_by_the_tetragonal_structure": {"cell_A": [[10.528, 0.0, 0.0], [0.0, 10.104, 0.0], [0.0, 0.0, 10.11]], "fractional_positions": {"Nb": "0.0222 0.9992 0.0185; 0.2370 0.4967 0.2760; 0.5082 0.4843 0.5306; 0.4876 0.7479 0.7588", "Hf": "0.0095 0.0120 0.5075; 0.9908 0.2380 0.7572; 0.0116 0.4931 0.5215; 0.9822 0.7491 0.2705; 0.2433 0.7529 0.5137; 0.4950 0.2560 0.2721; 0.4807 0.2393 0.7618; 0.5096 0.5103 0.0097; 0.4890 0.7502 0.2681; 0.7444 0.0088 0.7642; 0.7551 0.2519 0.0080; 0.7530 0.2453 0.5145; 0.7554 0.7501 0.0143", "Zr": "0.9962 0.2528 0.2714; 0.0142 0.5025 0.0103; 0.9931 0.7464 0.7585; 0.2539 0.0064 0.2781; 0.2389 0.0113 0.7543; 0.2595 0.2501 0.0204; 0.2470 0.4956 0.7588; 0.2601 0.7467 0.0166; 0.5124 0.0062 0.0178; 0.5005 0.0142 0.5038; 0.7488 0.9976 0.2674; 0.7432 0.4981 0.2607; 0.7566 0.5005 0.7639; 0.7444 0.7474 0.5163", "O": "0.1661 0.1082 0.1290; 0.1004 0.1204 0.3725; 0.1233 0.1254 0.6449; 0.0964 0.1343 0.8985; 0.0921 0.3701 0.1451; 0.1477 0.3911 0.3934; 0.0887 0.3897 0.6711; 0.1698 0.3930 0.9112; 0.1587 0.6137 0.1407; 0.0851 0.6315 0.3905; 0.1493 0.6240 0.6340; 0.1042 0.6403 0.8893; 0.0866 0.8698 0.1455; 0.1474 0.8827 0.4008; 0.0868 0.8778 0.6457; 0.1742 0.8977 0.9139; 0.4133 0.1397 0.1311; 0.3739 0.1191 0.3810; 0.3953 0.1002 0.6490; 0.3489 0.1206 0.8874; 0.3326 0.3711 0.1754; 0.4176 0.3908 0.4055; 0.3707 0.3828 0.6608; 0.4177 0.3579 0.9202; 0.4049 0.6258 0.1386; 0.3254 0.6254 0.3809; 0.4068 0.6243 0.6326; 0.3552 0.6158 0.8892; 0.3449 0.8750 0.1495; 0.3951 0.8651 0.4078; 0.3279 0.8485 0.6685; 0.4253 0.8570 0.9005; 0.6627 0.1254 0.1354; 0.6119 0.1386 0.3879; 0.6396 0.1211 0.6353; 0.6034 0.1410 0.8887; 0.5872 0.3881 0.1545; 0.6565 0.3891 0.4103; 0.6028 0.3691 0.6496; 0.6652 0.4022 0.9110; 0.6511 0.6308 0.1348; 0.5774 0.6254 0.3985; 0.6480 0.6151 0.6372; 0.5983 0.6468 0.8814; 0.5903 0.8844 0.1601; 0.6467 0.8852 0.4063; 0.5784 0.8707 0.6580; 0.6728 0.8995 0.9154; 0.9188 0.1075 0.1352; 0.8544 0.1260 0.3877; 0.8842 0.1123 0.6356; 0.8500 0.1287 0.8831; 0.8368 0.3531 0.1609; 0.9020 0.3711 0.4077; 0.8458 0.3586 0.6558; 0.9111 0.3706 0.9034; 0.9027 0.6123 0.1417; 0.8335 0.6319 0.3827; 0.8981 0.6152 0.6363; 0.8530 0.6303 0.8879; 0.8387 0.8593 0.1548; 0.8965 0.8755 0.4024; 0.8277 0.8558 0.6650; 0.9270 0.8798 0.9063"}}, "notes_on_the_results": {"doubts": ["In PBEsol the band by the tetragonal structure turns sharply at its highest image, which thus wasn't climbing when the band ended. So that barrier is only that image's height, and may be no saddle's.", "In r²SCAN+rVV10 the band with the layers changing roles turns sharply at its highest image, which thus wasn't climbing when the band ended. So that barrier is only that image's height, and may be no saddle's."]}, "run_times": ["tighter r²SCAN+rVV10 relaxations of the phases in our DFT code, 14 runs (95 atoms): 48 to 464 s each on 8 vCPUs (AMD EPYC, Intel Xeon).", "one route's r²SCAN+rVV10 relaxations and elastic bands in our DFT code, with starts and steps from PET-MAD, 3 runs (95 atoms): 700 to 4,205 s each on 8 vCPUs (AMD EPYC, Intel Xeon).", "a search for paths with PET-MAD, and its r²SCAN+rVV10 saddles in our DFT code, 2 runs (95 atoms): 1,281 to 2,240 s each on 16 vCPUs (Intel Xeon).", "r²SCAN+rVV10 single points in our DFT code, with a search for lower electronic states and Bader charges (95 atoms): 2,775 s on 8 vCPUs (Intel Xeon).", "the phases, bands and saddle relaxed again in r²SCAN, in our DFT code, with steps from PET-MAD (95 atoms): 3,865 s on 8 vCPUs (Intel Xeon).", "tighter r²SCAN relaxations of the phases in our DFT code (95 atoms): 334 s on 8 vCPUs (Intel Xeon).", "r²SCAN single points in our DFT code, with a search for lower electronic states (95 atoms): 601 s on 8 vCPUs (AMD EPYC).", "the phases, bands and saddle relaxed again in PBEsol, in our DFT code, with steps from PET-MAD (95 atoms): 2,526 s on 8 vCPUs (Intel Xeon).", "tighter PBEsol relaxations of the phases in our DFT code (95 atoms): 239 s on 8 vCPUs (Intel Xeon).", "PBEsol single points in our DFT code, with a search for lower electronic states (95 atoms): 382 s on 8 vCPUs (Intel Xeon).", "the phases, bands and saddle relaxed again in LDA, in our DFT code, with steps from PET-MAD (95 atoms): 3,298 s on 8 vCPUs (Intel Xeon).", "tighter LDA relaxations of the phases in our DFT code (95 atoms): 165 s on 8 vCPUs (AMD EPYC).", "LDA single points in our DFT code, with a search for lower electronic states (95 atoms): 143 s on 8 vCPUs (AMD EPYC).", "HSE06 single points in our DFT code, with a search for lower electronic states (95 atoms): 5,331 s on 16 vCPUs (Intel Xeon).", "r²SCAN+rVV10 single points in our DFT code, with a search for lower electronic states and Berry phases (95 atoms): 4,845 s on 16 vCPUs (Intel Xeon).", "r²SCAN single points in our DFT code, with a search for lower electronic states and Berry phases (95 atoms): 2,466 s on 8 vCPUs (Intel Xeon).", "PBEsol single points in our DFT code, with a search for lower electronic states and Berry phases (95 atoms): 747 s on 8 vCPUs (Intel Xeon).", "LDA single points in our DFT code, with a search for lower electronic states and Berry phases (95 atoms): 1,242 s on 8 vCPUs (Intel Xeon).", "r²SCAN+rVV10 single points in our DFT code, with a search for lower electronic states, 2 runs (95 atoms): 123 to 165 s each on 16 vCPUs (AMD EPYC)."]}